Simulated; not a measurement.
{"formula": "C", "crystal": "diamond", "space_group": "Fd-3m", "property": "how much a point defect lowers the lattice thermal conductivity", "of": {"defect": "Cr between the atoms", "charge": 0, "unpaired_electrons": 0, "masses_amu": {"Cr": 52.0}, "1e20_per_cm3_as_percent_of_the_atoms": 0.056}, "series": ["Defects between the atoms in diamond, at a charge of 0, as scatterers of heat", "Cr between the atoms in diamond, at each charge, as a scatterer of heat", "Cr between the atoms in different crystals, at a charge of 0, as a scatterer of heat"], "method": {"programs": "VASP 6.6.1 for the forces, phono3py 4.13 for three-phonon scattering and the Boltzmann equation, FourPhonon 1.3 for four-phonon scattering, and our own scripts for the sum over the three lowest branches, isotope scattering (by Tamura's formula), relaxations, force constants and T-matrix", "steps": ["The defect's spin and starting structure were taken from a separate search of ours in VASP, among several structures. By that search's energies in r²SCAN, set against HSE06's band edges, this is its stable charge for Fermi levels from 1.33 to 3.8 eV above the valence-band top, in a gap of 5.3 eV.", "It was relaxed in r²SCAN in supercells of 64 and 216 sites, and from r²SCAN's structure in HSE06 and in PBEsol in 64, each at that method's own lattice constants. Since one k-point can distort a defect in the small supercell, r²SCAN relaxed it there with 4 symmetric ones, and the force that one alone then leaves was taken out of the other two methods' relaxations. Its distances and stretching constants are given for the large supercell in r²SCAN, and for the small one in the other two.", "In each of those, force constants were calculated for the guest and its first neighbours, and for any far-moved or spin-bearing atoms and their neighbours, by moves of ±0.02 Å, with symmetry used for equivalent atoms. HSE06 and PBEsol take the change from the small supercell to the large one from r²SCAN. Further out, to about 7 Å, the change in the force constants comes from the defect's strain and the pure crystal's third-order constants.", "Each phonon's rate of scattering is the T-matrix's, which holds to all orders for one defect in an endless crystal (after Mingo and others, 2010). It's averaged over the defect's orientations, multiplied by the concentration, and added to the phonon's other rates. A rate that is given for a frequency is a weighted mean over the phonons within about 12% of it, each scaled to it as the fourth power (or within about 20% and as the square, for the pure crystal's). So near a sharp resonance it can be far from the rate at that very frequency. Mass and bonds interfere, so their separate parts don't add up to the whole. A resonance here is a frequency at which one scattering channel's phase shift rises through an odd multiple of π/2, where that channel scatters as strongly as it can. It may be sharp or very broad, and is counted only if the shift goes on by at least 0.1π before it falls back. The shifts are found with the crystal's spectrum smoothed over about 0.2% of its highest frequency, so a resonance that needs a sharper feature of that spectrum, such as a flat band's edge, isn't counted. In 200 tests on coarser grids of frequencies and wavevectors, 96% gave the same result within 3%. In the others the lowest resonance moved by up to 60%, or was found on only one grid.", "The pure crystal was relaxed in each method, at 0 K and with no thermal expansion. HSE06's was relaxed in r²SCAN with the hybrid's change in the forces and stress added, as found in a supercell of 64 atoms.", "Its harmonic force constants come from moving each atom by ±0.02 Å, in r²SCAN in a supercell of 216 atoms. HSE06's and PBEsol's are those, plus the method's own difference from r²SCAN in 64 atoms. Each supercell has one k-point, away from Γ, and a cutoff of 420 eV.", "Its third- and fourth-order constants were fitted to the forces in small, randomly shaken supercells, in r²SCAN and in PBEsol. HSE06 has no fit of its own. It takes r²SCAN's, with the third order multiplied by 1.06, the ratio of the two methods' cubic forces in one shaken supercell.", "The conductivity is the lattice's alone, with three-phonon, four-phonon and natural isotope scattering, and is a mean over directions unless one is named. Relaxation times were summed over a mesh of 29,791 wavevectors, except in the three lowest branches, which our own script summed over 6,000 distinct ones that crowd towards Γ. There the three- and four-phonon rates are interpolated, with the three-phonon ones near Γ calculated on meshes two and four times as fine. For longer waves than were calculated, both are taken to fall as the square of the frequency. What the full solution of the Boltzmann equation adds to the relaxation times' result was taken from a mesh of 9,261 wavevectors, and the tunnelling between branches was added."], "known_error": "This method missed our pass mark against measurements at 300 K. For 11 impurities that give few free carriers, r²SCAN's added thermal resistivity is typically off by a factor of 1.6, either way, where the mark was 1.5. The worst three are off by 2.5 to 3, and the conductivity itself typically by 22%. Of 21 pairs of their samples that differ clearly, 15 are in the right order. A twelfth impurity gave no result. No interstitial is in that check. The change in the force constants is cut off beyond the nearest atoms, in every method alike. Against r²SCAN's own forces for a frozen sound wave, on ten dopants, that put the bonds' part of the scattering off by about 10% in the middle of the acoustic band, and by a typical factor of 1.5 (2.7 at worst) at the lowest frequencies tested, either way. Against published calculations of 12 defects, r²SCAN's added resistivity is within 40% for nine. For three shallow dopants it's about two to four times smaller than theirs, which we haven't explained."}, "results": {"r²SCAN": {"no_result": "Set in the endless crystal, the defect's force constants in r²SCAN leave one distortion unstable, though the supercell showed no clear instability. So it lies too near an instability for harmonic scattering rates."}, "HSE06": {"no_result": "Set in the endless crystal, the defect's force constants in HSE06 leave one distortion unstable, though the supercell showed no clear instability. So it lies too near an instability for harmonic scattering rates."}, "PBEsol": {"mean_conductivity_at_300_K_W_per_m_K": {"pure": 2220, "1e17 per cm³": 2180, "1e18 per cm³": 1900, "1e19 per cm³": 973, "1e20 per cm³": 237, "1e21 per cm³": 51.2}, "defects_per_cm3_that_lower_it_by": {"a tenth": 6.2e+17, "half": 7.5e+18}, "with_1e20_defects_per_cm3": {"fall_at_300_K_percent": 89, "added_thermal_resistivity_at_300_K_m_K_per_kW": 3.8, "conductivity_at_300_K_with_part_of_the_scattering_W_per_m_K": {"the change of the bonds alone, as if the guest had no mass": 262}, "other_conductivities_W_per_m_K": {"at 200 K": {"pure": 4770, "with_defects": 274}, "at 400 K": {"pure": 1510, "with_defects": 245}, "at 600 K": {"pure": 934, "with_defects": 249}, "with boundaries that limit free paths to 20 nm, at 300 K": {"pure": 79.5, "with_defects": 53.4}, "with boundaries that limit free paths to 100 nm, at 300 K": {"pure": 319, "with_defects": 110}, "with boundaries that limit free paths to 1000 nm, at 300 K": {"pure": 1210, "with_defects": 154}}, "below_which_half_of_the_heat_is_carried_by_relaxation_times_at_300_K": {"frequency_THz": {"pure": 14}, "free_path_nm": {"pure": 490}}, "mean_scattering_rates_of_phonons_at_300_K_per_ns": {"4 THz": {"in_the_pure_crystal": 4.1}, "6 THz": {"in_the_pure_crystal": 8.2}, "8 THz": {"in_the_pure_crystal": 13}, "12 THz": {"in_the_pure_crystal": 19}, "16 THz": {"in_the_pure_crystal": 22}, "24 THz": {"in_the_pure_crystal": 42}}}, "lowest_resonance": {"frequency_THz": 3.9}, "the_guest's_neighbours": [{"to": "1 C", "distance_Å": 1.73, "stretching_constant_eV_per_Å2": 27.9}, {"to": "2 C", "distance_Å": 1.77, "stretching_constant_eV_per_Å2": 26.2}, {"to": "1 C"}, {"to": "1 C", "distance_Å": 1.9, "stretching_constant_eV_per_Å2": 16.1}, {"to": "1 C", "distance_Å": 1.9, "stretching_constant_eV_per_Å2": 15.0}, {"to": "1 C", "distance_Å": 1.94, "stretching_constant_eV_per_Å2": 13.8}, {"to": "1 C", "distance_Å": 1.97, "stretching_constant_eV_per_Å2": 14.8}, {"to": "1 C", "distance_Å": 1.97, "stretching_constant_eV_per_Å2": 13.5}, {"to": "1 C"}], "principal_stiffnesses_against_moving_that_atom_alone_eV_per_Å2": {"Cr": [63.1, 65.0, 71.4]}}}, "structure": {"host": {"cell_in_Å": {"r²SCAN": {"a": 3.561}, "HSE06": {"a": 3.543}, "PBEsol": {"a": 3.555}}, "sites_in_r²SCAN": [["C", "8a", 0.125, 0.125, 0.125]], "origin_choice": 2, "starting_structure": "a measured one from the Crystallography Open Database"}, "the_guest's_place_in_r²SCAN_as_fractions_of_the_cell": [0.86, 0.354, 0.854], "nearby_atoms_in_r²SCAN_in_Å_from_the_guest_with_x_along_a_and_y_in_the_plane_of_a_and_b": [["Cr", 0.0, 0.0, 0.0], ["C", 1.1, -0.69, 1.18], ["C", 1.1, 1.18, -0.69], ["C", -1.01, 1.05, 1.05], ["C", -0.81, -1.14, -1.14], ["C", -0.06, -1.9, -0.18], ["C", -0.06, -0.18, -1.9], ["C", -1.89, 0.21, 0.21], ["C", 1.97, 0.15, 0.15], ["C", 0.12, 0.07, 2.02], ["C", 0.12, 2.01, 0.07]]}, "notes": {"on all the methods": ["These values are for this defect alone, spread at random, with no clusters or precipitates. The higher concentrations may be far more than the crystal can dissolve.", "In r²SCAN the defect has less symmetry in the small supercell than in the large one. So where HSE06 and PBEsol split neighbours or stiffnesses that are alike in r²SCAN, that's probably their small supercell's doing.", "Spin–orbit coupling is left out.", "In PBEsol, the added resistivity at 1e20 per cm³ changes by 0.35% without the finest mesh of wavevectors, by relaxation times.", "In the small supercell, one k-point leaves a force of up to 0.56 eV/Å in r²SCAN on the structure that was relaxed with several. So the defect feels its periodic images strongly there, and the other methods' differences from r²SCAN are less sure.", "The pure crystal's own force constants and scattering rates were calculated once beforehand, in 65 core-hours, which the runs below leave out."], "on PBEsol": ["One distortion of the atoms around the defect is nearly unstable, with 2.6% of its stiffness in the pure crystal. Small errors in the force constants then matter much, so these values are rough."]}, "run_times": ["r²SCAN relaxation in VASP (65 atoms): 496 s on 32 vCPUs (AMD EPYC).", "r²SCAN relaxation in VASP, 4 runs (65 to 217 atoms): 41 to 1,573 s each on 16 vCPUs (AMD EPYC, Intel Xeon).", "r²SCAN force constants in VASP, 6 runs (65 to 217 atoms): 862 to 2,543 s each on 16 vCPUs (AMD EPYC, Intel Xeon).", "the change in the force constants, and the supercell's stability, 4 runs: 1 to 3 s each on 4 vCPUs (AMD EPYC, Intel Xeon).", "the T-matrix, and the Boltzmann equation in phono3py, with no result, 2 runs: 25 to 30 s each on 16 vCPUs (AMD EPYC, Intel Xeon).", "HSE06 relaxation in VASP (65 atoms): 1,026 s on 16 vCPUs (AMD EPYC).", "HSE06 force constants in VASP (65 atoms): 2,480 s on 16 vCPUs (AMD EPYC).", "PBEsol relaxation in VASP (65 atoms): 121 s on 16 vCPUs (Intel Xeon).", "PBEsol force constants in VASP (65 atoms): 599 s on 16 vCPUs (Intel Xeon).", "the T-matrix, and the Boltzmann equation in phono3py: 347 s on 16 vCPUs (AMD EPYC).", "the scattering's phase shifts, for any resonances: 84 s on 16 vCPUs (AMD EPYC)."]}